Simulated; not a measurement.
{"formula": "Sc2FeAl8", "space_group": "P4/mmm", "property": "electric field gradients and quadrupole couplings", "method": {"name": "r²SCAN", "program": "dft", "known_error": "In our tests on 74 crystals, none a known magnet or with a U, 83 quadrupole couplings lay typically 10% from the measured ones, but small ones can be far off, and in four salts with nearly degenerate d orbitals Fe's Mössbauer splittings were mostly 1.6 to 3 times too large."}, "notes": ["The gradients are for atoms at rest. Vzz is the tensor's principal value of largest size. A coupling is the size of eQVzz/h, for the isotope's tabulated quadrupole moment Q (Stone, IAEA, INDC(NDS)-0833, 2021). A site's number counts its element's sites in the structure's order.", "The gradients are those of the magnetic state, whose order, uneven filling of the orbitals or slight distortion can give a site a gradient or an asymmetry that the structure's symmetry forbids. Where it makes a site's atoms differ, the largest is given. An NQR line leaves out the hyperfine field of that order, which would split it.", "The remaining notes are on the crystal's structure and ground state.", "r²SCAN puts the magnetic metals Cr, Fe and Co too low in energy beside many of their compounds, so one that has been made can seem unstable, most of all where that element is among its competing phases.", "r²SCAN can give a metal moments that are too large, or that the real one lacks, and can choose the wrong order."], "caution": "Some of these results are doubtful; see the notes after them.", "structure": {"cell": {"a": 4.109, "c": 10.79}, "sites": [["Sc", "2g", 0, 0, 0.3099], ["Fe", "1a", 0, 0, 0], ["Al", "2e", 0, 0.5, 0.5], ["Al", "2h", 0.5, 0.5, 0.3105], ["Al", "4i", 0, 0.5, 0.1216]], "relaxed_in": "r²SCAN", "starting_structure": "a calculated one, made by putting other elements into a structure from the Materials Project or the Crystallography Open Database and relaxing it with the learned potential PET-OMat"}, "values": {"sites": {"Sc": {"Vzz_1e21_V_per_m2": -0.46, "asymmetry": 0.0, "isotope": "45Sc", "quadrupole_coupling_size_MHz": 2.44, "highest_NQR_line_MHz": 0.523}, "Fe": {"Vzz_1e21_V_per_m2": 1.68, "asymmetry": 0.0}, "Al1": {"Vzz_1e21_V_per_m2": 1.72, "asymmetry": 0.2, "Vzz_axis": "at right angles to c", "isotope": "27Al", "quadrupole_coupling_size_MHz": 6.08, "highest_NQR_line_MHz": 1.81}, "Al2": {"Vzz_1e21_V_per_m2": 1.59, "asymmetry": 0.0, "Vzz_axis": "along c", "isotope": "27Al", "quadrupole_coupling_size_MHz": 5.64, "highest_NQR_line_MHz": 1.69}, "Al3": {"Vzz_1e21_V_per_m2": 3.8, "asymmetry": 0.52, "Vzz_axis": "at right angles to c", "isotope": "27Al", "quadrupole_coupling_size_MHz": 13.5, "highest_NQR_line_MHz": 3.86}}}, "ground_state": {"method": "r²SCAN", "program": "dft", "energy_above_hull_meV_per_atom": 13, "magnetic_order": "antiferromagnetic"}, "notes_on_the_results": {"notes": ["By Löwdin's projections, Al1's p orbital along the axis of Vzz holds 0.65 electrons, and the two across it 0.79 each on average; Al2's p orbital along the axis of Vzz holds 0.68 electrons, and the two across it 0.80 each on average; Al3's p orbital along the axis of Vzz holds 0.60 electrons, and the two across it 0.81 each on average. These counts move charge from anions to cations, so they compare only between sites with like neighbours, and to about 0.03 electron. In our tests such counts followed large changes of a gradient, but not always those of about 10%.", "At Sc and Fe, a coarser mesh of k-points may change the gradient by up to a quarter, or by 0.04 × 10²¹ V/m² where it is small."]}, "run_times": {"this_property": ["r²SCAN single point with electric field gradients, 2 runs (22 atoms, spin-polarised): 28 s (243 k-points) and 56 s (512 k-points) on 16 vCPUs (AMD EPYC).", "r²SCAN single point (22 atoms, 243 k-points, spin-polarised): 32 s on 16 vCPUs (AMD EPYC).", "Together these used 31 vCPU-minutes."]}}